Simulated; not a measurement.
{"formula": "CaRh4Ge6", "space_group": "I-42m", "property": "optical response and colour of a metal", "method": {"name": "r²SCAN", "program": "dft", "known_error": "In our tests on 21 metals, its reflectance near 633 nm missed the measured one by 4 percentage points in the median, but by 19 to 28 in copper, TiN and AuAl₂, and in an earlier test by 38 in VN."}, "notes": ["The spectrum is that of independent particles, without local fields or spin–orbit coupling. The free electrons' damping isn't calculated, but taken as 0.1 eV. The transitions between bands are smeared by 0.1 eV, and their lifetimes, which would smooth peaks and dips, are left out.", "A reflectance is a flat surface's at normal incidence, and the colour is that of its mirror reflection in daylight. They and ε are means over polarisations. The film is free-standing and has that mean ε, and the sunlight is AM1.5G. The sphere is far smaller than the wavelength, and a value for a range is a mean over photon energy.", "The lowest plasmon is taken as the first energy at which ε₁ rises through zero with an ε₂ under 2, or under 5 if that zero is sharp. The strongest peak of energy loss can lie far higher. Over 8 eV ε₁ often grazes zero, so the plasmon can be many eV wide, and another zero could have counted. Its energy hasn't been tested against measurement."], "structure": {"cell": {"a": 6.549, "c": 8.976}, "sites": [["Ca", "2a", 0, 0, 0], ["Rh", "8i", 0.18, 0.18, 0.4142], ["Ge", "4c", 0, 0.5, 0], ["Ge", "8i", 0.1706, 0.1706, 0.6974]], "relaxed_in": "r²SCAN", "starting_structure": "a calculated one from the Open Quantum Materials Database"}, "values": {"unscreened_plasma_energy_of_free_electrons_eV": 2.92, "least_unscreened_plasma_energy_over_polarisations_eV": 1.43, "polarisation_of_plasmon_and_onset": "across c", "lowest_plasmon_eV": 17.82, "interband_onset_eV": null, "reflectance_percent": {"450 nm": 49, "550 nm": 51, "633 nm": 48, "650 nm": 48}, "permittivity_at_633_nm": {"ε1": 16, "ε2": 19}, "interband_ε2": {"0.5 eV": 29, "0.75 eV": 17, "1 eV": 15, "1.25 eV": 12, "1.5 eV": 9.8, "2 eV": 19, "3 eV": 19, "5 eV": 9.3}, "colour_CIELAB": {"L*": 76, "a*": -2, "b*": 1, "C*": 3}, "sunlight_absorbed_by_an_opaque_piece_percent": 52, "daylight_through_a_10_nm_film_percent": 20, "width_of_hyperbolic_range_eV": 0.0, "absorption_of_a_small_sphere_in_water_um2_per_um3": {"400 to 700 nm": 9.4, "700 to 1350 nm": 4.3}, "mean_interband_ε2_from_800_to_2500_nm": 16}, "ground_state": {"method": "r²SCAN", "program": "dft", "energy_above_hull_meV_per_atom": 22, "magnetic_order": "none"}, "notes_on_the_results": {"notes": ["The free electrons' plasma energy is 2.92 eV (3.4 across c and 1.4 along c). The plasmon is given for light polarised across c, where the crystal conducts best. That polarisation's ε₁ first rises through zero at 0.90 eV, but with an ε₂ of 18 that is too damped to count as a plasmon. The lowest zero that is sharp, or has little loss, is the plasmon at 17.82 eV.", "Up to 8 eV, the mean ε₂ of the transitions between bands has local peaks of 29 at 0.6 eV and 23 at 2.4 eV. For light polarised across c, the ε₂ of the transitions between bands is already over 1 at 0.3 eV, the lowest energy that is looked at, so no onset is given. A clear window, in which it stays under 1 just above the plasmon, is looked for only where the plasmon lies under 5 eV.", "Between 0.5 and 5 eV, a small sphere of it in water absorbs with its most prominent peak at 1.29 eV, where its cross-section for each volume is 5.4 μm² per μm³ and ε is 6.2 + 13i for the polarisation that absorbs most. By 5 eV that cross-section has risen further, to 53. The sphere's plasmon needs ε₁ near −3.5 and a small ε₂.", "From 0.3 eV, the lowest energy that is looked at, to 0.89 eV, ε₁ is negative for one polarisation and positive for another, and that is the widest of several such stretches. But to count as hyperbolic it has to be larger in size than ε₂ in both, and no such range is 0.05 eV wide. Within that stretch it comes nearest at 0.32 eV, where ε is −52 + 49i across c and 8.2 + 7.2i along c."]}, "run_times": {"this_property": ["r²SCAN single point with independent-particle optics (11 atoms, 7×7×7 k-mesh, 164 bands, k·p interpolation between the k-points): 1.9 min on 4 vCPUs (AMD EPYC)."]}}